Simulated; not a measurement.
{"formula": "ReCl3", "space_group": "R-3m", "property": "relaxed structure and ground state", "method": {"name": "r²SCAN+D3", "program": "dft", "in_general": "The crystal is relaxed with density functional theory in a plane-wave PAW code, using r²SCAN+D3, with spin. That is r²SCAN, a meta-GGA functional, with the D3(BJ) correction for dispersion forces. DFT starts from a learned potential's guess (PET-MAD or PET-OMat) where that lies near the starting structure, and from the starting structure too where the guess goes far. A few collinear magnetic orders are tried wherever a moment survives, and the relaxation keeps the starting symmetry unless such an order lowers it. All this is at 0 K, for perfectly ordered crystals, without zero-point energy, spin–orbit coupling or a Hubbard U. D3 adds an attraction between pairs of atoms, whose strength goes by their elements and their numbers of neighbours. It is used with Becke–Johnson damping and without its three-body term. D4 has one, but its pair terms differ too, since they depend on charges and have other fitted numbers. In the binding between layers, chains or molecules, that difference outweighed the triples in about half of 38 crystals that we compared. For some elements the pairs' strength can change abruptly with the number of neighbours, which put steps of up to 75 meV per atom in the energies of their measured crystals as we scaled the cells. Such steps turned up with Cr, Mn, Fe, Co, Ni, Ge, Mo, Tc, Ru, Pd, In, Sn, W, Re, Tl and Pb, though seldom with some of them."}, "notes": ["The dispersion term of r²SCAN+D3 can change abruptly with an atom's number of neighbours. As we scaled measured crystals' cells, this put steps of up to 8 meV per atom in the energies of some with Re. We didn't check this crystal or its elements' references for such a step. One could make its cell and energy wrong."], "values": {"volume_Å3_per_atom": 25.73, "density_g_per_cm3": 4.72, "formation_energy_eV_per_atom": -0.904, "band_gap_eV": 1.03, "least_direct_gap_eV": 1.06, "magnetic_order": "none"}, "structure": {"cell": {"a": 10.23, "c": 20.442}, "sites": [["Re", "18h", 0.0786, 0.9214, 0.2744], ["Cl", "18h", 0.1059, 0.8941, 0.1668], ["Cl", "18h", 0.1059, 0.8941, 0.3882], ["Cl", "18h", 0.1567, 0.8433, 0.7234]], "relaxed_in": "r²SCAN+D3", "starting_structure": "a measured one from the Crystallography Open Database", "before_relaxation": {"space_group": "R-3m", "cell": {"a": 10.33, "c": 20.36}, "sites": [["Re", "18h", 0.0803, 0.9197, 0.2738], ["Cl", "18h", 0.0957, 0.9043, 0.1622], ["Cl", "18h", 0.1041, 0.8959, 0.3898], ["Cl", "18h", 0.1585, 0.8415, 0.7213]]}}, "measured": ["Measured at an unlisted temperature: a = 10.330 Å and c = 20.360 Å (Cotton and Mague, Inorganic Chemistry 3, 1402, 1964; COD 4343759). The relaxed volume is 1.5% smaller. In the measured cell, the relaxed fractional coordinates put every atom within 0.21 Å of its measured place."], "notes_on_the_results": {"notes": ["Relaxed ReCl₃: space group R-3m, 24 atoms in the primitive cell, 25.73 Å³ per atom, 4.72 g/cm³", "Neighbours: Re has 5 Cl at 2.25 to 2.64 Å and 2 Re at 2.41 Å. Cl1 has 1 Re at 2.25 Å. Cl2 has 2 Re at 2.38 and 2.64 Å (104° apart). Cl3 has 2 Re at 2.40 Å (60° apart).", "The strongest bonds, judged by their lengths, form layers, and the shortest contact between those is Cl–Cl at 3.54 Å.", "DFT ends in this structure both from the starting structure and from a learned potential's guess.", "Formation energy: −0.904 eV per atom, from hcp Re (space group P6_3/mmc) and Cl₂ molecules.", "Magnetism: no moments. No lower state came from starting with parallel or opposed spins.", "Band gap (r²SCAN+D3): 1.03 eV, indirect, from a point near k = (0.3, 0.34, 0.38) to the zone-boundary point k = (0, 0, 1.5). The least direct gap is 1.06 eV, at a point near k = (0.26, 0.51, 0.42). Here k is in the reciprocal axes of the conventional cell."]}, "run_times": {"this_calculation": ["r²SCAN+D3 single point, 4 runs (24 atoms): from 7 s (16 k-points, light settings) to 35 s (16 k-points, spin-polarised, light settings) on 4 vCPUs (AMD EPYC), summing to 85 s.", "r²SCAN+D3 relaxation, 3 runs (24 atoms): from 8 s (3×3×3 k-mesh, 7 steps) to 10 s (4×4×4 k-mesh, 2 steps) on 16 vCPUs (AMD EPYC), summing to 28 s.", "r²SCAN+D3 single point with band energies, 3 runs (24 atoms, 3×3×3 k-mesh): from 7 s (bands at 26 k-points) to 8 s (bands at 25 k-points) on 16 vCPUs (AMD EPYC), summing to 22 s.", "s-dftd3, D3 dispersion energies at several volumes (24 atoms): 1 s on 4 vCPUs (AMD EPYC).", "Together these used 19 vCPU-minutes."]}}